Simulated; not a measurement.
{"formula": "Ti4Cu2O", "space_group": "Fd-3m", "property": "vacancy", "of": {"defect": "Ti vacancy", "site": ["Ti", "16c", 0, 0, 0], "charge": 0}, "method": {"name": "r²SCAN supercell, relaxed in a fixed cell", "program": "dft", "known_error": "In 25 pure metals the vacancy's energy was 0.3 eV from the measured one on average and up to 1.1 eV off; no alloy or metallic compound was checked, and of magnetic compounds only two oxides, whose O vacancies were 0.3 and 0.9 eV too high."}, "notes": ["Those differ slightly, which adds to the error of any difference between the runs, and can by itself fail a check.", "It is in a ferromagnetic supercell of 56 atoms that repeats every 8.1 Å.", "In the compound the chemical potential of Ti is at most its element's, and wherever it is lower, the vacancy costs less by as much.", "An element's sites are numbered in the order in which the structure lists them.", "The remaining notes are on the crystal's structure and ground state.", "r²SCAN can give a metal moments that are too large, or that the real one lacks, and can choose the wrong order."], "caution": "The crystal's structure or ground state is in some doubt; see the notes after the results.", "values": {"formation_energy_with_its_atom_put_in_its_element_eV": 2.22, "the_same_with_no_atom_moved_eV": 2.6, "element_as": "ω-Ti (space group P6/mmm, lower in r²SCAN than its usual form)", "change_of_net_moment_muB": 0.6}, "structure": {"origin_choice": 2, "cell": {"a": 11.39}, "sites": [["Ti", "16c", 0, 0, 0], ["Ti", "48f", 0.4417, 0.125, 0.125], ["Cu", "32e", 0.2089, 0.2089, 0.2089], ["O", "16d", 0.5, 0.5, 0.5]], "relaxed_in": "r²SCAN", "starting_structure": "a measured one from the Crystallography Open Database"}, "ground_state": {"method": "r²SCAN", "program": "dft", "energy_above_hull_meV_per_atom": 0, "magnetic_order": "ferromagnetic", "kind_of_order_is_decided_in_this_method": false}, "notes_on_the_results": {"notes": ["Of the sites that DFT relaxed, the cheapest is Ti1.", "Relaxing moves the nearest atoms: 6 Cu by 0.18 Å inwards on average.", "A learned potential (PET-OMat) gave DFT its first guesses, and found no other low minimum by pushing the atoms around this vacancy. Also relaxed: Ti2, 0.26 eV higher (its largest move is O's 0.10 Å). That comparison is only on the relaxation's coarser k-points.", "The remaining notes are on the crystal's structure and ground state.", "The magnetic order is undecided, since the lowest states are too close to rank with confidence."]}, "run_times": {"this_property": ["The learned potential PET-OMat, relaxations of a supercell with a vacancy (55 atoms, 2 defect positions): 38 s on 16 vCPUs (Intel Xeon).", "r²SCAN relaxation in a fixed cell, 2 runs (25 k-points, spin-polarised, 4 steps): 62 s (56 atoms) and 84 s (55 atoms) on 16 vCPUs (AMD EPYC).", "r²SCAN relaxation in a fixed cell (55 atoms, 25 k-points, spin-polarised, 5 steps): 14 min on 16 vCPUs (AMD EPYC).", "r²SCAN single point (28 atoms, 392 k-points, spin-polarised): 21 min on 16 vCPUs (AMD EPYC).", "r²SCAN single point (28 atoms, 50 k-points, spin-polarised): 38 s on 4 vCPUs (AMD EPYC).", "r²SCAN single point, 3 runs (55 atoms, spin-polarised): from 57 s (25 k-points) to 4.6 min (196 k-points) on 16 vCPUs (AMD EPYC), summing to 6.9 min.", "Together these used 12 vCPU-hours.", "Its runs, timed or not, include those on the perfect crystal, but not any shared ones behind its element's energy."]}}